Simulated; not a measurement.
{"formula": "Tl4Ni7(PO4)6", "space_group": "Cm", "property": "effective masses", "method": {"name": "r²SCAN+U without spin–orbit coupling or phonons, as the bare bands' conductivity masses, averaged over each edge's carriers at 300 K", "program": "The DFT code and BoltzTraP2 26.3.1"}, "notes": ["A carrier's mass is the harmonic mean over directions.", "The distance to the next band is the least at one k-point, among the states within 0.1 eV of the edge.", "The masses are averaged over magnetic domains.", "Spin–orbit coupling on its heavy atoms can change the masses markedly.", "The moments are held in their order, which a real crystal may have lost at 300 K. Another order, even of nearly the same energy, can halve or double a heavy mass.", "Values are capped at 50 mₑ. A heavier mass is only rough, and the interpolation's noise can make it far too light.", "These masses can depend strongly on the U, and with the same U two codes differed by a quarter in one of our tests. Real carriers in such a crystal may hop as small polarons, which are left out.", "The remaining notes are on the crystal's structure and ground state.", "In our tests on oxides of divalent Mn or Ni, the gap in r²SCAN with a U was mostly too narrow, by up to 1.8 eV.", "With spin–orbit coupling a gap in r²SCAN+U is usually too narrow, so it needn't be nearer the real one than the gap without.", "r²SCAN+U can choose the wrong magnetic order, or give one to a crystal that really has none."], "caution": "Some of these results are doubtful; see the notes after them.", "structure": {"cell": {"a": 10.744, "b": 14.313, "c": 6.699, "beta": 103.48}, "sites": [["Tl", "2a", 0, 0, 0], ["Tl", "2a", 0.3855, 0, 0.0252], ["Tl", "4b", 0.1794, 0.3856, 0.9708], ["Ni", "2a", 0.3015, 0, 0.5042], ["Ni", "4b", 0.1275, 0.1897, 0.6783], ["Ni", "4b", 0.298, 0.3797, 0.4945], ["Ni", "4b", 0.4666, 0.1965, 0.3186], ["P", "2a", 0.6009, 0, 0.4962], ["P", "2a", 0.9956, 0, 0.4927], ["P", "4b", 0.209, 0.1924, 0.23], ["P", "4b", 0.3841, 0.2004, 0.7706], ["O", "2a", 0.1105, 0, 0.4008], ["O", "2a", 0.4946, 0, 0.6082], ["O", "2a", 0.7382, 0, 0.6413], ["O", "2a", 0.8646, 0, 0.3329], ["O", "4b", 0.1015, 0.4094, 0.3664], ["O", "4b", 0.1068, 0.2032, 0.357], ["O", "4b", 0.1494, 0.1831, 0.0022], ["O", "4b", 0.2875, 0.2841, 0.7182], ["O", "4b", 0.295, 0.1141, 0.7026], ["O", "4b", 0.3024, 0.2797, 0.2778], ["O", "4b", 0.3039, 0.1102, 0.3018], ["O", "4b", 0.4469, 0.1924, 0.9975], ["O", "4b", 0.4868, 0.21, 0.6428], ["O", "4b", 0.4905, 0.4109, 0.6248]], "relaxed_in": "r²SCAN+U (U = 2.4 eV on Ni)", "starting_structure": "a measured one from the Crystallography Open Database"}, "values": {"electron_mass_mₑ": 5.5, "electron_masses_by_direction_mₑ": {"at 2° from a": 2.3, "at 2° from the normal to the ab plane": 10, "along b": "over 50"}, "electron_density_of_states_mass_mₑ": 6.9, "effective_density_of_conduction_states_at_300_K_per_cm3": 4.6e+20, "distance_to_the_next_conduction_band_of_its_spin_eV": 0.0, "hole_mass_mₑ": 8.2, "hole_masses_by_direction_mₑ": {"along b": 4.0, "at 2° from a": 12, "at 2° from the normal to the ab plane": 33}, "hole_density_of_states_mass_mₑ": 6.8, "effective_density_of_valence_states_at_300_K_per_cm3": 4.5e+20, "distance_to_the_next_valence_band_of_its_spin_eV": 0.01}, "ground_state": {"method": "r²SCAN+U", "program": "dft", "energy_above_hull_meV_per_atom": 5, "magnetic_order": "antiferromagnetic"}, "notes_on_the_results": {"notes": ["Electrons: 2.27 mₑ at 2° from a, 10.2 at 2° from the normal to the ab plane and 170 along b, with a harmonic mean of 5.51. Their density-of-states mass, with all bands and valleys, is 6.94 mₑ. At the edge's own wavevector, the next band of its spin lies 0.10 eV higher. Among the states within 0.1 eV of the edge, that vertical distance falls to zero.", "The magnetic cell is twice as large as the crystal's primitive cell. That folds the bands, so the next band can be the same one, brought from another wavevector.", "The remaining notes are on the crystal's structure and ground state.", "The ground state's band edges weren't searched for again with spin–orbit coupling, so its gap with that may be too wide."], "on_the_method": {"known_error": "We have no test on magnets or on bands as narrow as its electrons' and holes', whose masses depend strongly on the functional and the U, and whose real carriers often hop as small polarons."}}, "run_times": {"this_property": ["r²SCAN+U single point with band energies, 12 runs (82 atoms, 48 k-points, spin-polarised): from 2.5 min (bands at 1 k-point) to 14 min (bands at 126 k-points) on 16 vCPUs (AMD EPYC), summing to 1.9 h.", "BoltzTraP2, band interpolation and Boltzmann transport (82 atoms, 36 bands, 520 irreducible k-points): 10 s on 4 vCPUs (AMD EPYC).", "Together these used 31 vCPU-hours."]}}